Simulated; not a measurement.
{"material": "amorphous B₀.₆Ba₀.₄O₁.₁₁N₀.₁₂ on Si", "family": "amorphous insulators on silicon, germanium and other cubic channels", "design": {"channel": "Si", "host": "B", "guest": "Ba", "share": 0.4, "nitrogen": 0.1}, "what": "one periodic stack of amorphous B₀.₆Ba₀.₄O₁.₁₁N₀.₁₂ and Si(001), with two interfaces", "formula": "Ba23B35N9O78Si88", "method": "A stack is periodic, with two abrupt interfaces on Si(001), and has no native oxide, interlayer, hydrogen or fixed charge. The insulator has just enough extra anions to take the electrons of the faces' cut bonds. The insulator was melted and quenched between the faces by the learned potential PET-MAD, with every mass set to 25 u, under restraints that keep the channel whole, its back bonds free of anions, the anions apart and the film unpolarised. Then r²SCAN relaxed it for up to about eight steps at one k-point, with the channel's inner planes held, and lined up the two sides by the potentials at their atoms. The insulator's edges are medians over 6 cells of the glass alone, which PET-MAD quenched and r²SCAN relaxed. They are from PBE0 with 1/ε∞ of exact exchange, in one snapshot of PET-MAD's zero-point and 300 K vibrations. The channel's edges are HSE06's at r²SCAN's lattice, with the valence edge raised as spin–orbit coupling raises r²SCAN's. The code is our DFT code, but for the channel's lattice and spin–orbit shift and the glass's ε∞, which are VASP's.", "check_against_measurements": {"summary": "This method failed its check, against internal photoemission from one group on 12 channels and photoemission from seven groups on silicon. Between channels, a change in the insulator's conduction edge over the channel's valence edge was 0.68 eV off (root mean square), where 0.5 was allowed and predicting no change gives 0.70. A change of insulator was 0.69 eV off for electrons, against 0.64, and 0.87 for holes, against 0.92. Without silica, both were about twice as far off as predicting no change. Against internal photoemission, the conduction edges of insulators other than silica lay 0.5 eV too low on silicon, on average, and 0.5 eV too high on germanium. Barriers for holes were 0.7 eV too high on average, and Al₂O₃'s and HfO₂'s on silicon 0.9 to 2.3 eV too high. Nine of the alloy channels weren't compared, SiGe among them. The channel's gap, which the barrier for electrons subtracts, is unchecked, as are the density, the permittivity and the bonds.", "properties": {}}, "caveats": ["The potential feels no long-range field, and it sets where the ions near the interface end up, and so the interface's dipole. Melting eight pairs again in r²SCAN moved their mean barriers by up to 0.7 eV, and the standard errors leave that out.", "A stack has a gap if r²SCAN gives it over 0.3 eV at its one k-point. The others are averaged in, and the mean is unsound if they are the majority.", "By our own rule, a cell is partly crystallised if its cations' strongest Bragg peak is over half a perfect crystal's. Glassy ones have 0.15 to 0.4 of it, and some lie between.", "The hybrid's gaps of these glasses can miss those of real films by about 2 eV either way. Silica's is 9.9 eV against a measured 8.9 (Afanas'ev and Stesmans, 2000)."], "this_stack": {"electron_barrier_ev": 1.38, "hole_barrier_ev": 4.017, "r2scan_gap_at_one_k_point_ev": 0.456}, "mean_of_all_stacks": {"electron_barrier_ev": 1.797, "hole_barrier_ev": 3.6, "percent_with_a_gap": 90.0}, "partly_crystallised": false, "strongest_bragg_peak_of_the_cations": 0.133, "mean_atom_of_the_channel_faces": {"bonds_to_insulator_anions": 1.875, "bonds_to_insulator_cations": 0.0, "bonds_along_the_face": 0.0, "share_with_under_four_bonds": 0.125}, "largest_force_left_ev_angstrom": 0.289, "quench_ps": 13.8, "structure_from_learned_potential": {"lattice_angstrom": [[10.88, 0.0, 0.0], [0.0, 10.88, 0.0], [0.0, 0.0, 39.289]], "sites_fractional": [["Si", 0.9917, 0.9812, 0.344], ["Si", 0.2632, 0.2779, 0.3512], ["Si", 0.0233, 0.527, 0.3495], ["Si", 0.2376, 0.7319, 0.3426], ["Si", 0.5205, 0.0174, 0.3441], ["Si", 0.7202, 0.2245, 0.3429], ["Si", 0.4793, 0.4811, 0.3501], ["Si", 0.782, 0.7693, 0.3504], ["Si", 0.1264, 0.3797, 0.3132], ["Si", 0.3696, 0.1313, 0.3142], ["Si", 0.1276, 0.8728, 0.3087], ["Si", 0.3827, 0.6206, 0.3114], ["Si", 0.6178, 0.378, 0.3122], ["Si", 0.8782, 0.1267, 0.3124], ["Si", 0.6342, 0.872, 0.3134], ["Si", 0.8788, 0.6269, 0.313], ["Si", 0.0017, 0.2547, 0.2782], ["Si", 0.2537, 0.0039, 0.2773], ["Si", 0.9985, 0.7481, 0.276], ["Si", 0.2505, 0.5009, 0.2771], ["Si", 0.4966, 0.2485, 0.2775], ["Si", 0.7523, 0.9997, 0.2773], ["Si", 0.5038, 0.7521, 0.278], ["Si", 0.7517, 0.5002, 0.2785], ["Si", 0.125, 0.125, 0.2423], ["Si", 0.375, 0.375, 0.2423], ["Si", 0.125, 0.625, 0.2423], ["Si", 0.375, 0.875, 0.2423], ["Si", 0.625, 0.125, 0.2423], ["Si", 0.875, 0.375, 0.2423], ["Si", 0.625, 0.625, 0.2423], ["Si", 0.875, 0.875, 0.2423], ["Si", 0.0, 0.0, 0.2077], ["Si", 0.25, 0.25, 0.2077], ["Si", 0.0, 0.5, 0.2077], ["Si", 0.25, 0.75, 0.2077], ["Si", 0.5, 0.0, 0.2077], ["Si", 0.75, 0.25, 0.2077], ["Si", 0.5, 0.5, 0.2077], ["Si", 0.75, 0.75, 0.2077], ["Si", 0.125, 0.375, 0.1731], ["Si", 0.375, 0.125, 0.1731], ["Si", 0.125, 0.875, 0.1731], ["Si", 0.375, 0.625, 0.1731], ["Si", 0.625, 0.375, 0.1731], ["Si", 0.875, 0.125, 0.1731], ["Si", 0.625, 0.875, 0.1731], ["Si", 0.875, 0.625, 0.1731], ["Si", 0.0, 0.25, 0.1385], ["Si", 0.25, 0.0, 0.1385], ["Si", 0.0, 0.75, 0.1385], ["Si", 0.25, 0.5, 0.1385], ["Si", 0.5, 0.25, 0.1385], ["Si", 0.75, 0.0, 0.1385], ["Si", 0.5, 0.75, 0.1385], ["Si", 0.75, 0.5, 0.1385], ["Si", 0.125, 0.125, 0.1038], ["Si", 0.375, 0.375, 0.1038], ["Si", 0.125, 0.625, 0.1038], ["Si", 0.375, 0.875, 0.1038], ["Si", 0.625, 0.125, 0.1038], ["Si", 0.875, 0.375, 0.1038], ["Si", 0.625, 0.625, 0.1038], ["Si", 0.875, 0.875, 0.1038], ["Si", 0.002, 0.998, 0.0703], ["Si", 0.2519, 0.2489, 0.0691], ["Si", 0.9993, 0.5008, 0.068], ["Si", 0.2534, 0.7466, 0.0701], ["Si", 0.5033, 0.9987, 0.0684], ["Si", 0.7466, 0.254, 0.0697], ["Si", 0.5013, 0.5007, 0.0677], ["Si", 0.7496, 0.7472, 0.0675], ["Si", 0.1371, 0.379, 0.0337], ["Si", 0.3806, 0.1295, 0.0349], ["Si", 0.1289, 0.8735, 0.0373], ["Si", 0.3745, 0.6257, 0.033], ["Si", 0.6251, 0.3754, 0.0327], ["Si", 0.8725, 0.1203, 0.0377], ["Si", 0.6275, 0.8729, 0.0318], ["Si", 0.8727, 0.6231, 0.0314], ["Si", 0.9674, 0.2831, 0.0114], ["Si", 0.2645, 0.9881, 0.0038], ["Si", 0.0268, 0.7358, 0.0015], ["Si", 0.2354, 0.5226, 0.996], ["Si", 0.5217, 0.2305, 0.9974], ["Si", 0.7353, 0.0253, 0.9997], ["Si", 0.4688, 0.7759, 0.9981], ["Si", 0.7722, 0.4681, 0.9959], ["Ba", 0.0925, 0.3548, 0.6538], ["O", 0.3214, 0.4554, 0.568], ["O", 0.5591, 0.8804, 0.9224], ["Ba", 0.1779, 0.9282, 0.4978], ["O", 0.3766, 0.0112, 0.7007], ["O", 0.5082, 0.299, 0.8593], ["O", 0.5047, 0.717, 0.9605], ["Ba", 0.0968, 0.7958, 0.7567], ["O", 0.743, 0.4534, 0.7209], ["B", 0.2667, 0.4368, 0.5992], ["O", 0.9758, 0.4988, 0.3873], ["O", 0.6227, 0.6585, 0.6065], ["O", 0.8724, 0.5053, 0.6349], ["O", 0.5588, 0.218, 0.5135], ["B", 0.2435, 0.8348, 0.8739], ["B", 0.3678, 0.136, 0.6993], ["B", 0.7896, 0.1012, 0.6392], ["O", 0.2172, 0.1743, 0.505], ["O", 0.1231, 0.6239, 0.9922], ["N", 0.4967, 0.8201, 0.5747], ["B", 0.8349, 0.3929, 0.7297], ["N", 0.6199, 0.1164, 0.9883], ["O", 0.7569, 0.6332, 0.475], ["O", 0.2671, 0.9303, 0.6294], ["N", 0.0772, 0.5911, 0.5202], ["O", 0.6227, 0.12, 0.3578], ["Ba", 0.4725, 0.474, 0.9195], ["O", 0.9706, 0.2241, 0.899], ["B", 0.1655, 0.9822, 0.6392], ["O", 0.8352, 0.0191, 0.5606], ["O", 0.8277, 0.0628, 0.8259], ["O", 0.5183, 0.04, 0.7942], ["B", 0.577, 0.1379, 0.7894], ["Ba", 0.2693, 0.1046, 0.8081], ["B", 0.3598, 0.7226, 0.6953], ["Ba", 0.537, 0.4633, 0.7733], ["O", 0.4571, 0.702, 0.9007], ["O", 0.7705, 0.4979, 0.8018], ["B", 0.251, 0.2682, 0.4888], ["B", 0.2991, 0.3246, 0.7338], ["O", 0.2263, 0.89, 0.9026], ["O", 0.2639, 0.4003, 0.7062], ["O", 0.246, 0.7089, 0.7997], ["Ba", 0.1586, 0.7394, 0.5951], ["O", 0.1159, 0.9659, 0.4354], ["O", 0.0421, 0.9341, 0.6369], ["O", 0.2482, 0.9743, 0.7505], ["O", 0.709, 0.5122, 0.9591], ["Ba", 0.6317, 0.9803, 0.5289], ["B", 0.9422, 0.9769, 0.5586], ["Ba", 0.7684, 0.2965, 0.844], ["O", 0.2919, 0.6129, 0.6966], ["O", 0.5494, 0.7124, 0.4944], ["O", 0.4225, 0.0928, 0.866], ["B", 0.0706, 0.6546, 0.4872], ["Ba", 0.0971, 0.6271, 0.9203], ["O", 0.2944, 0.8142, 0.713], ["O", 0.0499, 0.9346, 0.5556], ["O", 0.0188, 0.2802, 0.7979], ["N", 0.8768, 0.3587, 0.9855], ["B", 0.346, 0.5018, 0.7043], ["Ba", 0.0326, 0.9985, 0.932], ["B", 0.9773, 0.3027, 0.7689], ["O", 0.2834, 0.803, 0.3778], ["O", 0.2764, 0.3183, 0.6146], ["Ba", 0.3481, 0.5828, 0.513], ["Ba", 0.7633, 0.7691, 0.949], ["O", 0.8172, 0.9951, 0.966], ["Ba", 0.2236, 0.4528, 0.4149], ["B", 0.3077, 0.9364, 0.7234], ["B", 0.9208, 0.0135, 0.8129], ["B", 0.5588, 0.7293, 0.5885], ["B", 0.1455, 0.0048, 0.4046], ["O", 0.3985, 0.9869, 0.5441], ["N", 0.942, 0.5709, 0.575], ["O", 0.7709, 0.7146, 0.3877], ["B", 0.4028, 0.357, 0.8436], ["O", 0.2998, 0.7907, 0.5441], ["O", 0.9945, 0.7927, 0.9651], ["O", 0.0654, 0.4226, 0.8789], ["O", 0.4644, 0.4862, 0.7116], ["O", 0.1354, 0.6334, 0.3586], ["O", 0.1956, 0.522, 0.6159], ["B", 0.8661, 0.5567, 0.7937], ["N", 0.9683, 0.7358, 0.4806], ["O", 0.6302, 0.2407, 0.7863], ["O", 0.4671, 0.7373, 0.6798], ["O", 0.3017, 0.8713, 0.8421], ["N", 0.3666, 0.3865, 0.3608], ["O", 0.2933, 0.2991, 0.8435], ["O", 0.2057, 0.0519, 0.971], ["B", 0.6663, 0.7153, 0.489], ["B", 0.7761, 0.5007, 0.9258], ["B", 0.0053, 0.5742, 0.5461], ["O", 0.6303, 0.1369, 0.8798], ["O", 0.7245, 0.4206, 0.9039], ["O", 0.965, 0.6089, 0.7855], ["B", 0.0106, 0.0574, 0.6458], ["O", 0.1831, 0.2515, 0.3843], ["O", 0.2691, 0.0123, 0.3944], ["Ba", 0.6288, 0.548, 0.6652], ["O", 0.1982, 0.7175, 0.8613], ["Ba", 0.3649, 0.2211, 0.5618], ["O", 0.7729, 0.7743, 0.8481], ["O", 0.2734, 0.4925, 0.9579], ["B", 0.5171, 0.1725, 0.8681], ["O", 0.0156, 0.9641, 0.8001], ["O", 0.1684, 0.6494, 0.4653], ["O", 0.935, 0.8259, 0.8914], ["O", 0.5469, 0.5437, 0.3812], ["O", 0.6158, 0.3582, 0.4647], ["O", 0.8696, 0.5779, 0.9218], ["O", 0.329, 0.2025, 0.7257], ["O", 0.3682, 0.8855, 0.9892], ["N", 0.9356, 0.3298, 0.738], ["Ba", 0.496, 0.9268, 0.6427], ["Ba", 0.1815, 0.4758, 0.8161], ["B", 0.0219, 0.3231, 0.8897], ["O", 0.0549, 0.0185, 0.3797], ["B", 0.8447, 0.727, 0.485], ["O", 0.7547, 0.8124, 0.4976], ["B", 0.9026, 0.536, 0.6052], ["O", 0.5207, 0.3569, 0.6395], ["O", 0.1334, 0.1007, 0.6522], ["O", 0.8885, 0.8785, 0.3552], ["B", 0.337, 0.9182, 0.3827], ["Ba", 0.7291, 0.5006, 0.4152], ["O", 0.4583, 0.9376, 0.3751], ["O", 0.3047, 0.3602, 0.7658], ["B", 0.5872, 0.289, 0.4888], ["B", 0.8574, 0.7988, 0.8686], ["Ba", 0.4051, 0.0583, 0.9322], ["B", 0.2509, 0.7581, 0.8298], ["Ba", 0.0053, 0.7607, 0.4141], ["B", 0.4472, 0.2817, 0.6517], ["O", 0.48, 0.2817, 0.9604], ["O", 0.4234, 0.4706, 0.8309], ["O", 0.4074, 0.1843, 0.6679], ["O", 0.2911, 0.3655, 0.4756], ["B", 0.394, 0.8664, 0.5539], ["N", 0.906, 0.1274, 0.6456], ["Ba", 0.7393, 0.2099, 0.9355], ["B", 0.5007, 0.7704, 0.9259], ["Ba", 0.5639, 0.9002, 0.8536], ["O", 0.6773, 0.0797, 0.6349]]}, "structure_after_r2scan": {"lattice_angstrom": [[10.88, 0.0, 0.0], [0.0, 10.88, 0.0], [0.0, 0.0, 39.289]], "sites_fractional": [["Si", 0.9961, 0.9733, 0.3453], ["Si", 0.2625, 0.2725, 0.3487], ["Si", 0.0241, 0.5253, 0.3475], ["Si", 0.2364, 0.7307, 0.3422], ["Si", 0.5173, 0.0128, 0.3435], ["Si", 0.7124, 0.2071, 0.334], ["Si", 0.4725, 0.4763, 0.3508], ["Si", 0.7819, 0.7657, 0.3498], ["Si", 0.1284, 0.3788, 0.3124], ["Si", 0.3706, 0.1272, 0.3135], ["Si", 0.128, 0.8707, 0.3083], ["Si", 0.3833, 0.6189, 0.3122], ["Si", 0.6169, 0.3758, 0.3118], ["Si", 0.89, 0.1222, 0.3128], ["Si", 0.6326, 0.8675, 0.3141], ["Si", 0.8777, 0.6252, 0.3126], ["Si", 0.0034, 0.256, 0.2774], ["Si", 0.2531, 0.0026, 0.2767], ["Si", 0.9976, 0.7471, 0.2757], ["Si", 0.2509, 0.5021, 0.2769], ["Si", 0.4952, 0.2457, 0.2768], ["Si", 0.7512, 0.999, 0.2782], ["Si", 0.5025, 0.7505, 0.2778], ["Si", 0.7512, 0.4988, 0.2779], ["Si", 0.125, 0.125, 0.2423], ["Si", 0.375, 0.375, 0.2423], ["Si", 0.125, 0.625, 0.2423], ["Si", 0.375, 0.875, 0.2423], ["Si", 0.625, 0.125, 0.2423], ["Si", 0.875, 0.375, 0.2423], ["Si", 0.625, 0.625, 0.2423], ["Si", 0.875, 0.875, 0.2423], ["Si", 0.0, 0.0, 0.2077], ["Si", 0.25, 0.25, 0.2077], ["Si", 0.0, 0.5, 0.2077], ["Si", 0.25, 0.75, 0.2077], ["Si", 0.5, 0.0, 0.2077], ["Si", 0.75, 0.25, 0.2077], ["Si", 0.5, 0.5, 0.2077], ["Si", 0.75, 0.75, 0.2077], ["Si", 0.125, 0.375, 0.1731], ["Si", 0.375, 0.125, 0.1731], ["Si", 0.125, 0.875, 0.1731], ["Si", 0.375, 0.625, 0.1731], ["Si", 0.625, 0.375, 0.1731], ["Si", 0.875, 0.125, 0.1731], ["Si", 0.625, 0.875, 0.1731], ["Si", 0.875, 0.625, 0.1731], ["Si", 0.0, 0.25, 0.1385], ["Si", 0.25, 0.0, 0.1385], ["Si", 0.0, 0.75, 0.1385], ["Si", 0.25, 0.5, 0.1385], ["Si", 0.5, 0.25, 0.1385], ["Si", 0.75, 0.0, 0.1385], ["Si", 0.5, 0.75, 0.1385], ["Si", 0.75, 0.5, 0.1385], ["Si", 0.125, 0.125, 0.1038], ["Si", 0.375, 0.375, 0.1038], ["Si", 0.125, 0.625, 0.1038], ["Si", 0.375, 0.875, 0.1038], ["Si", 0.625, 0.125, 0.1038], ["Si", 0.875, 0.375, 0.1038], ["Si", 0.625, 0.625, 0.1038], ["Si", 0.875, 0.875, 0.1038], ["Si", 0.0011, 0.9989, 0.0706], ["Si", 0.2515, 0.249, 0.0694], ["Si", 0.9993, 0.5009, 0.0683], ["Si", 0.2525, 0.7473, 0.07], ["Si", 0.5025, 0.9996, 0.0684], ["Si", 0.7471, 0.2544, 0.0697], ["Si", 0.5012, 0.5007, 0.0679], ["Si", 0.749, 0.7475, 0.0677], ["Si", 0.1358, 0.3785, 0.0339], ["Si", 0.3795, 0.1305, 0.0348], ["Si", 0.1273, 0.8751, 0.0373], ["Si", 0.3741, 0.6247, 0.0331], ["Si", 0.6251, 0.3761, 0.0327], ["Si", 0.8718, 0.1192, 0.0374], ["Si", 0.627, 0.8728, 0.0319], ["Si", 0.8728, 0.6234, 0.0317], ["Si", 0.9659, 0.2831, 0.0114], ["Si", 0.2637, 0.9881, 0.0041], ["Si", 0.0267, 0.7366, 0.0022], ["Si", 0.2326, 0.5224, 0.9967], ["Si", 0.5221, 0.2303, 0.998], ["Si", 0.7332, 0.0255, 0.9997], ["Si", 0.4671, 0.7769, 0.9987], ["Si", 0.7738, 0.469, 0.9967], ["Ba", 0.0808, 0.3615, 0.6615], ["O", 0.304, 0.4112, 0.568], ["O", 0.5632, 0.8854, 0.9243], ["Ba", 0.1692, 0.9042, 0.4989], ["O", 0.3482, 0.0235, 0.6941], ["O", 0.5139, 0.2935, 0.8541], ["O", 0.5029, 0.7183, 0.9606], ["Ba", 0.0966, 0.8109, 0.7603], ["O", 0.7233, 0.4752, 0.7196], ["B", 0.264, 0.4232, 0.6002], ["O", 0.9762, 0.49, 0.3853], ["O", 0.6252, 0.7106, 0.6127], ["O", 0.8772, 0.493, 0.6391], ["O", 0.5168, 0.208, 0.5131], ["B", 0.2468, 0.8272, 0.8741], ["B", 0.3461, 0.1504, 0.6906], ["B", 0.8013, 0.0994, 0.6521], ["O", 0.1851, 0.1647, 0.5132], ["O", 0.1233, 0.6261, 0.992], ["N", 0.5027, 0.8459, 0.5716], ["B", 0.8225, 0.4212, 0.7247], ["N", 0.6174, 0.115, 0.9876], ["O", 0.7127, 0.6017, 0.4754], ["O", 0.2716, 0.96, 0.617], ["N", 0.062, 0.5958, 0.524], ["O", 0.6252, 0.1143, 0.3563], ["Ba", 0.473, 0.4814, 0.9249], ["O", 0.976, 0.2294, 0.9018], ["B", 0.1742, 0.0041, 0.6319], ["O", 0.804, 0.987, 0.5541], ["O", 0.8705, 0.0939, 0.8316], ["O", 0.5382, 0.0428, 0.795], ["B", 0.5972, 0.1397, 0.7891], ["Ba", 0.2891, 0.1052, 0.8088], ["B", 0.3236, 0.7366, 0.6914], ["Ba", 0.5368, 0.4609, 0.7732], ["O", 0.4687, 0.7079, 0.9001], ["O", 0.7699, 0.5114, 0.8012], ["B", 0.2072, 0.2588, 0.4954], ["B", 0.2887, 0.3254, 0.7341], ["O", 0.2241, 0.8809, 0.9027], ["O", 0.2372, 0.425, 0.7154], ["O", 0.2543, 0.7098, 0.7992], ["Ba", 0.1416, 0.7354, 0.5971], ["O", 0.0973, 0.9624, 0.4396], ["O", 0.0559, 0.9469, 0.6375], ["O", 0.2494, 0.9888, 0.7492], ["O", 0.7093, 0.5147, 0.9597], ["Ba", 0.6069, 0.9645, 0.5162], ["B", 0.9104, 0.9431, 0.5547], ["Ba", 0.7697, 0.3115, 0.8452], ["O", 0.2565, 0.6266, 0.6956], ["O", 0.5215, 0.7109, 0.4957], ["O", 0.4285, 0.0911, 0.8667], ["B", 0.0507, 0.6439, 0.4888], ["Ba", 0.0942, 0.6294, 0.9212], ["O", 0.2634, 0.8314, 0.7091], ["O", 0.0193, 0.9017, 0.5549], ["O", 0.0171, 0.3075, 0.7884], ["N", 0.8766, 0.3596, 0.9851], ["B", 0.3159, 0.5254, 0.7094], ["Ba", 0.0327, 0.9995, 0.933], ["B", 0.9745, 0.3334, 0.7599], ["O", 0.2807, 0.8057, 0.377], ["O", 0.2945, 0.3173, 0.6232], ["Ba", 0.3254, 0.5657, 0.5142], ["Ba", 0.7649, 0.7701, 0.9519], ["O", 0.8165, 0.9961, 0.9659], ["Ba", 0.1979, 0.4224, 0.4139], ["B", 0.2889, 0.9529, 0.7192], ["B", 0.9613, 0.0396, 0.8194], ["B", 0.5658, 0.766, 0.5899], ["B", 0.1408, 0.9941, 0.4093], ["O", 0.3737, 0.962, 0.5337], ["N", 0.9254, 0.5646, 0.5783], ["O", 0.771, 0.7088, 0.3872], ["B", 0.4049, 0.357, 0.8432], ["O", 0.2996, 0.7655, 0.5513], ["O", 0.9948, 0.7927, 0.9652], ["O", 0.0587, 0.4254, 0.8766], ["O", 0.4351, 0.5199, 0.7167], ["O", 0.1333, 0.6329, 0.3583], ["O", 0.1884, 0.5051, 0.6151], ["B", 0.8663, 0.5713, 0.7949], ["N", 0.9349, 0.6801, 0.4753], ["O", 0.6513, 0.2412, 0.7843], ["O", 0.426, 0.7475, 0.6736], ["O", 0.3099, 0.8652, 0.8431], ["N", 0.3611, 0.3813, 0.3622], ["O", 0.2938, 0.3021, 0.8452], ["O", 0.207, 0.0518, 0.9706], ["B", 0.6373, 0.6963, 0.4894], ["B", 0.7738, 0.5037, 0.9263], ["B", 0.988, 0.5731, 0.5492], ["O", 0.6367, 0.14, 0.8789], ["O", 0.7216, 0.4228, 0.9046], ["O", 0.9672, 0.6216, 0.7875], ["B", 0.0228, 0.0689, 0.6468], ["O", 0.1785, 0.2338, 0.3804], ["O", 0.2684, 0.9994, 0.4036], ["Ba", 0.5922, 0.5564, 0.6642], ["O", 0.2038, 0.7102, 0.8606], ["Ba", 0.344, 0.1739, 0.5643], ["O", 0.786, 0.7893, 0.8426], ["O", 0.2689, 0.4913, 0.9582], ["B", 0.5236, 0.1711, 0.8669], ["O", 0.0546, 0.9848, 0.8073], ["O", 0.1583, 0.6635, 0.4708], ["O", 0.9292, 0.8286, 0.8917], ["O", 0.5479, 0.5364, 0.381], ["O", 0.5938, 0.3391, 0.4645], ["O", 0.8662, 0.5815, 0.9212], ["O", 0.2926, 0.2162, 0.7157], ["O", 0.3675, 0.8859, 0.9889], ["N", 0.9314, 0.366, 0.7292], ["Ba", 0.4932, 0.9426, 0.6429], ["Ba", 0.1826, 0.4759, 0.8157], ["B", 0.0227, 0.327, 0.8903], ["O", 0.0608, 0.0018, 0.3817], ["B", 0.8132, 0.6856, 0.4824], ["O", 0.738, 0.7826, 0.4957], ["B", 0.8974, 0.526, 0.6089], ["O", 0.4985, 0.3748, 0.64], ["O", 0.1429, 0.1227, 0.6447], ["O", 0.8882, 0.8751, 0.3558], ["B", 0.3339, 0.9179, 0.3853], ["Ba", 0.729, 0.4938, 0.4135], ["O", 0.4527, 0.9453, 0.3763], ["O", 0.3218, 0.3327, 0.7664], ["B", 0.555, 0.2757, 0.4886], ["B", 0.8609, 0.8071, 0.8664], ["Ba", 0.4079, 0.064, 0.9343], ["B", 0.2594, 0.7539, 0.83], ["Ba", 0.0004, 0.7518, 0.4134], ["B", 0.4027, 0.3038, 0.6421], ["O", 0.4805, 0.2829, 0.9607], ["O", 0.423, 0.4715, 0.8304], ["O", 0.4028, 0.1934, 0.6621], ["O", 0.2353, 0.3537, 0.4789], ["B", 0.3874, 0.855, 0.5523], ["N", 0.9184, 0.1339, 0.6545], ["Ba", 0.7409, 0.212, 0.9368], ["B", 0.5055, 0.7747, 0.9267], ["Ba", 0.5656, 0.8933, 0.8567], ["O", 0.691, 0.07, 0.6502]]}, "definitions": "The barrier for holes is the channel's valence edge less the insulator's, and that for electrons is the insulator's conduction edge less the channel's. By our own rule, the glass's valence edge passes over one filled level for every 20 anions, which in oxides usually puts it 0.2 to 0.7 eV under the highest, and with nitrogen can put it further. Its conduction edge passes over up to as many empty levels that are spread over fewer than ten atoms.", "run_times": ["r²SCAN and HSE06 on the channel's crystal in our DFT code (8 atoms): 26 s on 16 vCPUs (Intel Xeon).", "melt, quench and vibrations of the glass with PET-MAD, 6 runs (112 atoms): 2,874 to 3,070 s each on 4 vCPUs (AMD EPYC).", "r²SCAN relaxation of the glass in our DFT code, 6 runs (112 atoms): 888 to 1,437 s each on 16 vCPUs (Intel Xeon).", "levels of the glass in our DFT code, once with HSE06 and twice with dielectric-dependent PBE0, 6 runs (112 atoms): 399 to 1,462 s each on 16 vCPUs (Intel Xeon).", "melt and quench of the insulator on the channel with PET-MAD, 10 runs (233 atoms): 581 to 1,545 s each on 16 vCPUs (AMD EPYC, Intel Xeon).", "r²SCAN relaxation of the stack in our DFT code, 10 runs (233 atoms): 150 to 557 s each on 16 vCPUs (AMD EPYC, Intel Xeon)."]}